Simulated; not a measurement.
{"formula": "LiHg2Cl5", "space_group": "P1", "property": "refractive index and optical absorption", "method": {"name": "r²SCAN+rVV10 by independent particles, moved to HSE06's gap, without excitons, local fields, phonons or spin–orbit coupling", "program": "dft", "known_error": "In our tests on 54 crystals with direct gaps over 1.2 eV, it missed the refractive index measured below the gap by 3% on average, while Abbe numbers were about a quarter too high, and absorption near the edge was often only half the measured."}, "notes": ["If p, d or f levels of Hg form a band edge, spin–orbit coupling mixes them, which can brighten a weak or forbidden transition, though not one that parity forbids, and can shrink the spread between polarisations.", "The onsets share the error of HSE06's gap. In our tests on 150 semiconductors to which it gave 1 to 4 eV, HSE06 missed the measured gap by 0.3 eV on average, and was up to about 1 eV too narrow in ionic ones.", "The remaining notes are on the crystal's structure and ground state.", "The gap of a halide in r²SCAN+rVV10 is typically 25 to 35% too narrow, by our tests."], "caution": "The crystal's structure or ground state is in some doubt; see the notes after the results.", "values": {"refractive_index_at_long_wavelengths": 1.91, "electronic_permittivity": 3.64, "refractive_index_at_589_nm": 1.96, "refractive_index_at_589_nm_by_polarisation": {"at 25° from c": 1.81, "at 28° from b": 1.95, "at 40° from a": 2.09}, "birefringence_at_long_wavelengths": 0.253, "birefringence_at_589_nm": 0.278, "abbe_number": 26, "onset_of_direct_absorption_at_1_per_μm_eV": 4.1, "onset_above_band_gap_eV": 0.39, "onset_of_direct_absorption_at_10_per_μm_eV": 4.52, "direct_absorption_at_589_nm_per_μm": 0, "efficiency_of_an_ideal_solar_cell_0.5_μm_thick_by_direct_absorption_percent": 0.0}, "structure": {"cell": {"a": 4.98, "b": 6.559, "c": 6.567, "alpha": 85.17, "beta": 74.46, "gamma": 72.1}, "sites": [["Li", "1a", 0, 0, 0], ["Hg", "1a", 0.4782, 0.4762, -0.0018], ["Hg", "1a", 0.5053, 0.0024, 0.5159], ["Cl", "1a", -0.0469, 0.3642, 0.7834], ["Cl", "1a", 0.0221, 0.6522, 0.2114], ["Cl", "1a", 0.2297, 0.7731, 0.6489], ["Cl", "1a", 0.7688, 0.2307, 0.3521], ["Cl", "1a", 0.4947, 0.0231, 0.9883]], "relaxed_in": "r²SCAN+rVV10", "starting_structure": "a calculated one from the Alexandria database"}, "ground_state": {"method": "r²SCAN+rVV10", "program": "dft", "energy_above_hull_meV_per_atom": 54, "magnetic_order": "none"}, "notes_on_the_results": {"notes": ["Every transition is moved up by 0.93 eV, which makes the least direct gap 4.05 eV, as in HSE06. The band gap in HSE06 is 3.71 eV, and without phonons nothing is absorbed between the two.", "The transition across r²SCAN+rVV10's least direct gap, at Γ, is weak: its Kane energy 2|p|²/m is 0.66 eV, as a mean over polarisations. The first transition at that point whose mean Kane energy is 1 eV or more lies 2.62 eV higher.", "Some polarisation reaches 1 per μm at 4.05 eV, and at 4.36 eV all of them do, a spread of 0.31 eV. The first polarisation lies at 35° from c and the last at 34° from a, 78° apart.", "Up to 11 eV, the mean ε₂, smoothed by 0.1 eV, has a peak of 4.5 at 8.0 eV.", "The remaining notes are on the crystal's structure and ground state.", "The crystal's relaxation moved far from the starting structure."]}, "run_times": {"this_property": ["HSE06 single point with band energies (8 atoms, 60 k-points, bands at 6 k-points): 24 s on 16 vCPUs (Intel Xeon).", "r²SCAN+rVV10 single point with independent-particle optics (8 atoms, 96 k-points, 24-point k-mesh for the optics, 76 bands, k·p interpolation between the k-points): 94 s on 4 vCPUs (Intel Xeon).", "r²SCAN+rVV10 single point with independent-particle optics (8 atoms, 96 k-points, 1 k-point for the optics, 17 empty bands): 47 s on 4 vCPUs (Intel Xeon).", "Together these used 16 vCPU-minutes."]}}